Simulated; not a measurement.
{"formula": "HfZrO4", "space_group": "P-4m2", "property": "point defect", "of": {"defect": "O vacancy", "site": ["O", "2g", 0, 0.5, 0.1951]}, "method": {"name": "HSE06 supercell at one k-point, with the atoms held where r²SCAN left them after a search in PBEsol, and corrected for its size", "program": "VASP 6.6.1, with our DFT code for the band gap and the permittivities, and pydefect 0.10.1 for the correction", "known_error": "Seven anion vacancies' levels were 0.5 eV from measured ones on average."}, "notes": ["VASP then ran HSE06 on three of the defect's structures and on the perfect cell, with the atoms held. Those are the states that were stable in r²SCAN or might become so, and the hybrid hasn't tested any other charge. The valence-band top is the perfect cell's highest level, moved by r²SCAN's step from its k-point to the true top, and the gap of 6.0 eV is HSE06's by our DFT code. These values leave out spin–orbit coupling, which hardly changes the ground state's gap.", "The remaining notes are on the crystal's structure and ground state.", "The gap in r²SCAN is typically 20 to 30% too narrow, by our tests."], "caution": "Some of these results are doubtful; see the notes after them.", "structure": {"cell": {"a": 3.589, "c": 5.215}, "sites": [["Hf", "1a", 0, 0, 0], ["Zr", "1c", 0.5, 0.5, 0.5], ["O", "2g", 0, 0.5, 0.1951], ["O", "2g", 0, 0.5, 0.6979]], "relaxed_in": "r²SCAN", "starting_structure": "an ordered model of a disordered alloy, made by putting other elements into a structure from the Materials Project or the Crystallography Open Database and relaxing it with the learned potential PET-OMat"}, "values": {"host_band_gap_eV": 5.96, "stable_charges": [2, 0], "further_charges_may_be_stable": true, "transition_levels": [{"charges": "+2/0", "above_valence_band_eV": 4.67, "below_conduction_band_eV": 1.29}]}, "ground_state": {"method": "r²SCAN", "program": "our DFT code", "energy_above_hull_meV_per_atom": 38, "magnetic_order": "none"}, "notes_on_the_results": {"notes": ["Charges from +2 to 0 were calculated, in a supercell of 60 atoms whose images lie 9.6 Å apart. There, at one mean-value k-point, away from Γ, VASP relaxed seven defect structures with PBEsol, and then, with r²SCAN, the best at each charge that the defect held. A relaxation stops, often at its first step in the second functional, once it is predicted to gain under 4 meV more in the first or 8 meV in the second, and that gain is counted. One that runs out of steps may have up to 50 meV left. The size correction (after Kumagai and Oba) uses a static permittivity of 17 to 104 by axis. Of two sites it is on the one that is lowest at a charge of +2, by 0.14 eV in PBEsol. Its other charges were started only there, and on another site its levels may differ.", "As the Fermi level rises through the gap, the defect's charge goes from +2 to 0. (+2/0) lies 4.67 eV above the valence-band top and 1.29 eV below the conduction-band bottom. It takes more than one electron at once (negative U), and there the charge +1 lies 0.10 eV higher. No negative state was found to be stable in the gap.", "Counting from the valence-band top, the study from r²SCAN's energies, in the same gap, has (+2/0) at 4.61 eV.", "At a charge of +2, its 2 nearest Hf (at first 2.06 Å away) move about 0.25 Å outwards, and its 2 nearest Zr (at first 2.40 Å away) move about 0.15 Å outwards. At a charge of 0, its 2 nearest Hf (at first 2.06 Å away) move about 0.1 Å inwards, and its 2 nearest Zr (at first 2.40 Å away) move by under 0.05 Å on average.", "No run was made at a negative charge, since the search stops where PBEsol shows no level of the defect's own for more electrons, so such a state isn't ruled out.", "HSE06 often makes so wide a gap too narrow, by a few tenths of an eV or, in the widest, by over 2 eV, so levels may lie further from one edge or both than is given, and one just inside the true gap may be missed."]}, "run_times": {"this_property": ["Our DFT code, r²SCAN single point (6 atoms, 150 k-points): 4 s on 4 vCPUs (AMD EPYC).", "Our DFT code, HSE06 single point with band energies (6 atoms, 72 k-points, bands at 2 k-points): 11 s on 16 vCPUs (AMD EPYC).", "Our DFT code, r²SCAN single point with band energies (6 atoms, 256 k-points, bands at 4 k-points): 5 s on 4 vCPUs (AMD EPYC).", "Our DFT code, r²SCAN DFPT Γ-point phonons, permittivity and Born charges with their ground state (6 atoms, 150 k-points, further k-points of its own for the field's response): 18 s on 4 vCPUs (AMD EPYC).", "pydefect, finite-size charge corrections, 9 runs: 2 to 3 s each on 4 vCPUs (AMD EPYC), summing to 21 s.", "Its runs, timed or not, include those on the perfect crystal, and the semilocal search for the defect's structures."]}}